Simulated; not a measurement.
{"material": "amorphous SiO₂/largely crystalline HfO₂ with an oxide layer of 50% In and 50% Li, at 3.6×10¹⁴ cations/cm²", "family": "thinner and thicker dipole layers between amorphous silica and largely crystalline hafnia", "design": {"dopant": "Li", "codopant": "In", "share": 50, "cations": 4}, "added_cations_1e14_per_cm2": {"In": 1.81, "Li": 1.81}, "method": "Learned potentials made this structure. NEP89 quenched the two films, and PET-MAD relaxed them, and then, with every mass set to 25 u, melted the middle of the stack at 5000 K, held it at 3200 K for 4.5 ps, cooled it to 1400 K in 9 ps and then to 100 K, and relaxed it. r²SCAN at 500 eV (PAW, Γ point, dipole correction) then relaxed it for up to 12 steps, towards 0.12 eV/Å. Atoms tagged 0 stayed where the potentials put them, and those tagged 2 moved as one body. The undoped stacks' and crystalline oxides' values were calculated beforehand in the DFT code, with the same PAW files. A threshold shift is the vacuum step of a blank, which is the same stack with a layer of HfO₂, less this stack's. The blank's layer has as many cations as this one. What HSE06 adds to the blank is taken from a blank with eight. No cell was tested for whether bonds still join the silica to the hafnia.", "check_against_measurements": "At this dose the method failed its check. With La, Al and Y, mean shifts from the blank were 0.165 V off, where predicting no shift gives 0.166, though the three came out in the measured order. From the stack with no layer, which wasn't the check's zero, they were 0.05 V off. The measured values were interpolated or scaled from other doses, and the other elements and quantities are unchecked at this one. No measured shift was compared for In. No measured shift was compared for Li.", "limits": "There is no silicon channel, gate metal or fixed charge, and the layer was put at the interface by hand. The potentials have no explicit long-range electrostatics. PET-MAD's energies favour large dipoles more than r²SCAN's do, so it probably exaggerates differences between layers. The slab's free faces can set its gap. The melt's height is fixed by an assumed volume for each oxide, which the added thickness mostly repeats.", "note": "This is one small glass. Its step scatters from glass to glass by 0.6 to 1.2 V, depending on the layer, so only the mean of many is a prediction. A state's shares are as the DFT code divides it among the atoms, and another division would give other shares.", "zero_of_the_shifts": "The blank only adds HfO₂ to HfO₂, which should shift nothing, yet its vacuum step lies 0.21 ± 0.05 V from that of the stack with no layer, for an unknown cause. So the zero of these shifts is unsure by about that much, and those from the blank were mostly more negative than the measured ones.", "threshold_shift_of_all_cells_V": {"mean": -0.477, "standard_error": 0.083, "cells": 128, "mean_from_the_stack_with_no_layer": -0.264}, "r2SCAN": {"vacuum_step_hafnia_less_silica_eV": -0.295, "slab_gap_eV": 3.835, "highest_filled_state_shares": {"Si": 0.0, "O": 0.94, "Hf": 0.05, "In": 0.01, "Li": 0.0}, "lowest_empty_state_shares": {"Si": 0.14, "O": 0.6, "Hf": 0.04, "In": 0.21, "Li": 0.01}, "threshold_shift_V": -1.236, "largest_force_left_eV_per_angstrom": 0.066, "dopants": {"In": {"effective_coordination_number": 5.15, "oxygen_bond_angstrom": 2.143, "share_of_its_oxygens_on_Si": 0.36, "share_of_its_oxygens_on_Hf": 0.82}, "Li": {"effective_coordination_number": 3.64, "oxygen_bond_angstrom": 2.022, "share_of_its_oxygens_on_Si": 0.29, "share_of_its_oxygens_on_Hf": 0.86}}, "Si_O_Si_bridges": 44, "oxygens_on_one_Si": 8, "O_O_bonds": 0}, "structure_from_the_learned_potentials": {"cell_angstrom": [10.5, 10.5, 27.0], "elements": "Si O O Si O O O O O O O O O O Si O O O O Si O Si O Si O O O Si O O Si O Si Si O O O O O Si O O Si Si Si Si Si O O O O O O Si Si O O O Si Si Si Si O O O O O O Si Si O O O O Hf O O Hf Hf O O Hf O O O O O Hf Hf O O Hf Hf O O Hf O O O O O Hf O O O Hf Hf Hf O O Hf O O O Hf O O O O O O O O Hf O Hf Hf Hf Hf O O O O O O O O Hf Hf Hf Hf O O O O In O Li Li O O In", "tags": "10011111001101001000000010101101100110010001010000011001001111001111100122122122222111111222112121112121222112121222112211221121211122121222111111111111", "positions_angstrom": [[5.496, 4.966, 9.789], [6.033, 1.217, 6.17], [3.886, 8.082, 8.486], [1.516, 2.772, 12.37], [0.406, 10.36, 14.422], [0.429, 6.604, 11.658], [9.853, 0.33, 9.904], [9.172, 4.56, 11.529], [4.447, 2.524, 7.896], [1.002, 2.716, 5.133], [3.136, 2.278, 12.359], [8.347, 2.109, 11.319], [8.086, 0.843, 7.855], [1.586, 7.968, 9.722], [3.244, 1.565, 8.426], [6.092, 9.52, 7.702], [6.931, 4.283, 10.204], [9.304, 9.105, 7.904], [6.905, 5.936, 5.898], [1.547, 9.244, 5.737], [5.449, 5.414, 8.149], [9.769, 4.477, 8.365], [0.288, 3.91, 7.265], [2.596, 6.413, 5.86], [6.25, 9.34, 12.439], [10.462, 9.365, 5.457], [7.475, 10.112, 10.1], [6.982, 0.121, 6.872], [1.465, 7.248, 14.361], [4.529, 3.768, 10.446], [2.14, 1.703, 5.748], [5.233, 6.308, 10.595], [2.748, 8.032, 13.818], [4.805, 9.402, 8.673], [7.857, 9.764, 5.804], [9.035, 3.282, 9.144], [2.831, 7.802, 12.126], [8.753, 5.523, 7.675], [1.642, 5.239, 5.262], [4.143, 2.294, 11.016], [5.622, 3.816, 5.997], [9.032, 7.354, 5.841], [8.516, 5.862, 6.111], [9.582, 1.012, 11.369], [4.952, 2.414, 6.346], [10.108, 9.432, 13.34], [9.152, 8.893, 6.269], [4.192, 6.049, 5.84], [2.104, 0.169, 5.196], [2.278, 7.878, 5.155], [9.487, 4.816, 5.25], [2.978, 1.806, 9.972], [0.623, 9.065, 12.094], [5.515, 5.344, 6.513], [2.284, 7.912, 8.237], [5.06, 9.366, 10.251], [2.138, 6.531, 7.415], [2.01, 1.713, 7.384], [8.681, 10.276, 8.949], [1.384, 7.866, 11.323], [0.151, 5.141, 11.096], [8.295, 3.54, 10.56], [3.814, 0.082, 8.264], [1.738, 9.137, 7.34], [0.168, 5.234, 9.488], [0.508, 1.722, 11.661], [3.672, 3.142, 17.894], [5.412, 1.248, 11.185], [6.152, 10.233, 11.089], [0.465, 4.179, 5.675], [3.65, 2.209, 5.398], [4.182, 7.291, 14.147], [7.415, 10.231, 21.801], [2.167, 3.22, 21.818], [5.037, 6.768, 15.969], [2.167, 10.225, 21.806], [4.61, 6.717, 21.867], [2.163, 8.554, 17.787], [6.039, 3.22, 20.327], [9.854, 3.224, 21.864], [7.414, 3.228, 21.794], [0.794, 10.226, 20.334], [9.856, 6.727, 21.858], [1.257, 2.664, 13.945], [6.667, 6.522, 13.518], [9.118, 10.478, 12.533], [6.265, 1.495, 16.331], [5.131, 3.202, 16.282], [2.358, 4.887, 17.686], [2.167, 6.727, 21.817], [4.61, 3.215, 21.862], [0.796, 3.226, 20.343], [10.354, 6.743, 15.557], [9.202, 4.961, 14.92], [10.18, 4.975, 20.049], [2.338, 1.009, 14.54], [2.203, 8.473, 19.854], [0.923, 10.345, 18.23], [6.261, 6.73, 18.2], [3.716, 1.789, 15.665], [7.451, 8.474, 19.849], [7.311, 4.85, 14.238], [10.178, 8.476, 20.043], [3.644, 7.55, 17.014], [2.206, 4.978, 19.861], [8.709, 8.475, 21.431], [3.459, 1.468, 21.44], [7.669, 1.552, 17.62], [8.668, 10.028, 17.471], [7.453, 4.983, 19.845], [2.563, 1.508, 17.794], [4.61, 10.218, 21.865], [8.799, 6.79, 17.102], [9.856, 10.225, 21.857], [8.706, 1.475, 21.428], [7.45, 1.476, 19.843], [6.377, 8.334, 15.958], [1.398, 6.658, 18.293], [10.178, 1.478, 20.044], [4.923, 1.468, 20.043], [9.167, 1.572, 16.13], [6.571, 5.217, 16.077], [4.928, 4.971, 20.052], [3.459, 8.467, 21.44], [8.788, 3.5, 17.665], [7.351, 8.5, 17.692], [8.706, 4.975, 21.432], [10.334, 10.403, 16.467], [6.04, 10.221, 20.332], [1.271, 1.396, 16.219], [0.957, 5.102, 16.197], [6.288, 10.155, 18.259], [2.203, 1.48, 19.855], [4.927, 8.469, 20.049], [9.346, 8.256, 14.17], [7.416, 6.726, 21.811], [1.119, 3.248, 18.136], [0.797, 6.726, 20.34], [6.045, 6.721, 20.337], [3.462, 4.968, 21.445], [7.696, 5.139, 17.785], [3.948, 5.022, 16.307], [2.931, 9.61, 14.149], [5.958, 3.479, 14.357], [6.325, 3.365, 18.103], [5.277, 7.453, 12.235], [3.391, 10.219, 17.548], [5.126, 10.404, 16.759], [7.344, 8.365, 14.158], [0.557, 8.46, 16.494], [1.339, 4.201, 11.669], [10.309, 3.338, 16.2]]}, "structure_after_r2SCAN": {"cell_angstrom": [10.5, 10.5, 27.0], "elements": "Si O O Si O O O O O O O O O O Si O O O O Si O Si O Si O O O Si O O Si O Si Si O O O O O Si O O Si Si Si Si Si O O O O O O Si Si O O O Si Si Si Si O O O O O O Si Si O O O O Hf O O Hf Hf O O Hf O O O O O Hf Hf O O Hf Hf O O Hf O O O O O Hf O O O Hf Hf Hf O O Hf O O O Hf O O O O O O O O Hf O Hf Hf Hf Hf O O O O O O O O Hf Hf Hf Hf O O O O In O Li Li O O In", "tags": "10011111001101001000000010101101100110010001010000011001001111001111100122122122222111111222112121112121222112121222112211221121211122121222111111111111", "positions_angstrom": [[5.614, 5.054, 9.777], [6.033, 1.217, 6.17], [3.886, 8.082, 8.486], [1.62, 2.966, 12.248], [0.956, 10.729, 14.143], [0.635, 6.702, 11.703], [9.939, 0.443, 9.846], [9.289, 4.669, 11.597], [4.447, 2.524, 7.896], [1.002, 2.716, 5.133], [3.257, 2.43, 12.254], [8.45, 2.171, 11.367], [8.086, 0.843, 7.855], [1.619, 7.952, 9.7], [3.244, 1.565, 8.426], [6.092, 9.52, 7.702], [7.037, 4.343, 10.217], [9.304, 9.105, 7.904], [6.905, 5.936, 5.898], [1.547, 9.244, 5.737], [5.449, 5.414, 8.149], [9.769, 4.477, 8.365], [0.288, 3.91, 7.265], [2.596, 6.413, 5.86], [6.468, 9.624, 12.385], [10.462, 9.365, 5.457], [7.578, 10.174, 10.057], [6.982, 0.121, 6.872], [2.064, 7.644, 14.221], [4.596, 3.896, 10.378], [2.14, 1.703, 5.748], [5.454, 6.428, 10.533], [3.312, 8.376, 13.58], [4.805, 9.402, 8.673], [7.857, 9.764, 5.804], [9.124, 3.297, 9.223], [3.162, 7.954, 11.937], [8.753, 5.523, 7.675], [1.642, 5.239, 5.262], [4.243, 2.418, 10.903], [5.622, 3.816, 5.997], [9.032, 7.354, 5.841], [8.516, 5.862, 6.111], [9.722, 1.114, 11.332], [4.952, 2.414, 6.346], [10.585, 9.684, 13.262], [9.152, 8.893, 6.269], [4.192, 6.049, 5.84], [2.104, 0.169, 5.196], [2.278, 7.878, 5.155], [9.487, 4.816, 5.25], [3.019, 1.886, 9.955], [0.947, 9.239, 11.948], [5.515, 5.344, 6.513], [2.284, 7.912, 8.237], [5.166, 9.446, 10.234], [2.138, 6.531, 7.415], [2.01, 1.713, 7.384], [8.765, 10.325, 8.93], [1.638, 7.94, 11.317], [0.257, 5.3, 11.043], [8.381, 3.605, 10.634], [3.814, 0.082, 8.264], [1.738, 9.137, 7.34], [0.092, 5.383, 9.448], [0.613, 1.896, 11.592], [4.424, 3.533, 17.413], [5.513, 1.396, 11.029], [6.26, 10.396, 11.008], [0.465, 4.179, 5.675], [3.65, 2.209, 5.398], [4.755, 7.67, 13.952], [8.164, 10.708, 21.441], [2.916, 3.697, 21.458], [5.779, 7.183, 15.795], [2.916, 10.702, 21.446], [5.36, 7.194, 21.507], [2.885, 9.008, 17.443], [6.789, 3.697, 19.967], [10.604, 3.701, 21.504], [8.164, 3.704, 21.434], [1.544, 10.702, 19.974], [10.605, 7.204, 21.498], [1.505, 3.028, 13.822], [7.389, 6.971, 13.151], [9.398, 10.56, 12.51], [6.957, 1.941, 15.949], [5.864, 3.639, 15.795], [3.109, 5.334, 17.317], [2.916, 7.204, 21.457], [5.36, 3.692, 21.502], [1.546, 3.703, 19.983], [11.057, 7.138, 15.5], [9.904, 5.442, 14.696], [10.929, 5.452, 19.689], [2.996, 1.389, 14.211], [2.952, 8.95, 19.494], [1.695, 10.825, 17.918], [6.94, 7.182, 17.811], [4.452, 2.325, 15.006], [8.201, 8.951, 19.489], [8.095, 5.31, 13.826], [10.927, 8.953, 19.683], [4.346, 7.835, 16.889], [2.955, 5.454, 19.501], [9.459, 8.952, 21.071], [4.208, 1.944, 21.08], [8.348, 2.0, 17.27], [9.395, 10.479, 17.225], [8.202, 5.46, 19.485], [3.289, 1.943, 17.476], [5.359, 10.694, 21.505], [9.486, 7.264, 16.92], [10.605, 10.702, 21.497], [9.455, 1.952, 21.068], [8.199, 1.953, 19.483], [7.027, 8.829, 15.649], [1.983, 7.101, 17.871], [10.928, 1.955, 19.684], [5.672, 1.945, 19.683], [9.832, 1.992, 15.813], [7.294, 5.644, 15.692], [5.678, 5.448, 19.692], [4.208, 8.944, 21.08], [9.55, 3.949, 17.306], [8.073, 8.962, 17.355], [9.456, 5.452, 21.072], [11.03, 10.869, 16.201], [6.79, 10.698, 19.972], [2.005, 1.825, 15.908], [1.723, 5.452, 15.865], [6.999, 10.642, 17.895], [2.952, 1.957, 19.495], [5.676, 8.946, 19.689], [9.912, 8.539, 14.173], [8.166, 7.203, 21.451], [1.896, 3.688, 17.816], [1.546, 7.203, 19.98], [6.795, 7.198, 19.977], [4.211, 5.445, 21.085], [8.402, 5.527, 17.42], [4.677, 5.443, 15.909], [3.502, 9.978, 13.766], [6.76, 3.932, 13.897], [7.055, 3.819, 17.73], [5.762, 7.645, 12.081], [4.079, 10.661, 16.964], [5.906, 10.788, 16.305], [7.866, 8.851, 13.846], [1.263, 8.97, 16.23], [1.486, 4.316, 11.407], [11.034, 3.728, 15.782]]}, "run_times": ["melt and quench of 2 cells with the learned potential PET-MAD, 64 runs (152 atoms): 3,425 to 6,943 s each on 4 vCPUs (AMD EPYC, Intel Xeon).", "r²SCAN relaxation, 128 runs (152 atoms): 103 to 882 s each on 16 vCPUs (AMD EPYC, Intel Xeon).", "HSE06 single point, 4 runs (152 atoms): 341 to 690 s each on 16 vCPUs (AMD EPYC, Intel Xeon)."]}